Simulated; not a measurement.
{"formula": "CaHfO3", "space_group": "Pnma", "property": "surface energy and band edges", "of": {"face": "(0 0 1)", "termination": "2 O, with O at 0.53 Å beneath it as cut"}, "method": {"name": "r²SCAN on a slab, with HSE06 for the band edges that are marked so", "program": "dft", "known_error": "In our tests on ten faces, ionisation energies were on average 0.4 eV off in HSE06 and 0.8 in r²SCAN, and up to 1.1 and 1.7 too low (MgO), and seven faces' affinities 0.3 and 0.4 eV off on average, and up to 0.9 and 1.2; the surface energy is untested."}, "notes": ["The band edges are the crystal's own, and leave out the face's states in the gap.", "The cut breaks 13.1 Ca–O (2.33 to 2.65 Å) and 8.8 Hf–O (2.08 Å) bonds per nm², for the two new faces together.", "The slab is bare and stoichiometric. A learned potential (PET-OMat) chose its cut and starting positions, from which r²SCAN relaxed it, with its middle held. A reconstruction may have been missed.", "The values leave out spin–orbit coupling.", "The remaining notes are on the crystal's structure and ground state.", "The gap in r²SCAN is typically 20 to 30% too narrow, by our tests."], "values": {"surface_energy_J_per_m2": 1.43, "ionisation_energy_eV": 6.38, "electron_affinity_eV": 1.33, "ionisation_energy_hse06_eV": 7.07, "electron_affinity_hse06_eV": 0.92, "gap_at_face_eV": 4.51, "filled_surface_states_above_valence_top_eV": 0.24, "empty_surface_states_below_conduction_bottom_eV": 0.29, "tensile_surface_stress_averaged_over_directions_N_per_m": 2.8, "outer_atoms_move_out_from_slab_middle_A": {"O": -0.28}}, "structure": {"cell": {"a": 5.734, "b": 7.969, "c": 5.555}, "sites": [["Ca", "4c", 0.0503, 0.25, 0.4869], ["Hf", "4a", 0, 0, 0], ["O", "4c", 0.4616, 0.25, 0.604], ["O", "8d", 0.2013, 0.555, 0.6987]], "relaxed_in": "r²SCAN", "starting_structure": "a calculated one from the Materials Project", "slab": {"atoms": 60, "thickness_A": 16.7, "surface_cell": {"a": 5.73, "b": 7.97, "gamma": 90.0}}}, "ground_state": {"method": "r²SCAN", "program": "dft", "energy_above_hull_meV_per_atom": 0, "magnetic_order": "none"}, "run_times": {"this_property": ["The learned potential PET-OMat, first guess at the structure, which DFT may not use (20 atoms): 7 s on 4 vCPUs (Intel Xeon).", "The learned potential PET-OMat, screening and relaxations of candidate slabs, 3 runs (at most 128 atoms): from 85 s (1 face) to 5.6 min (13 faces) on 16 vCPUs, summing to 8.6 min.", "r²SCAN single point (60 atoms, 16 k-points, cell with vacuum): 38 s on 16 vCPUs (AMD EPYC).", "r²SCAN single point, 5 runs: from 8 s (20 atoms, 60 k-points) to 55 s (40 atoms, 16 k-points, cell with vacuum) on 4 vCPUs, summing to 2.3 min.", "r²SCAN single point (60 atoms, 16 k-points, cell with vacuum): 4 s on one H100 GPU.", "r²SCAN relaxation in a fixed cell, 2 runs (9 k-points, cell with vacuum): 25 s (40 atoms, 6 steps) and 48 s (60 atoms, 7 steps) on 16 vCPUs (AMD EPYC).", "r²SCAN single point with band energies, 3 runs (60 atoms, cell with vacuum): from 72 s (16 k-points, bands at 28 k-points) to 80 s (12 k-points, bands at 22 k-points) on 16 vCPUs (AMD EPYC), summing to 3.7 min.", "HSE06 single point with band energies (20 atoms, 24 k-points, bands at 1 k-point): 18 s on 16 vCPUs (AMD EPYC 9R45).", "r²SCAN single point with band energies, 2 runs (20 atoms, bands at 1 k-point): 10 s (24 k-points) and 13 s (36 k-points) on 4 vCPUs (Intel Xeon).", "HSE06 single point, 3 runs (40 atoms, cell with vacuum): from 60 s (9 k-points) to 80 s (6 k-points) on 16 vCPUs (AMD EPYC), summing to 3.6 min.", "r²SCAN relaxation in a fixed cell, 3 runs (9 k-points, cell with vacuum): from 27 s (40 atoms, 7 steps) to 34 s (60 atoms, 7 steps) on 16 vCPUs (AMD EPYC), summing to 89 s.", "r²SCAN relaxation in a fixed cell (40 atoms, 9 k-points, cell with vacuum, 5 steps): 4 s on one H100 GPU.", "r²SCAN single point, 4 runs (40 atoms, cell with vacuum): from 29 s (6 k-points) to 55 s (12 k-points) on 4 vCPUs (AMD EPYC), summing to 2.7 min.", "r²SCAN single point, 2 runs (60 atoms, 12 k-points, cell with vacuum): 21 to 30 s each on 16 vCPUs (AMD EPYC).", "Together these used 5.8 vCPU-hours and 8 s of an H100.", "These runs were for 3 cuts of its faces together."]}}